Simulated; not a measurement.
{"formula": "Ho(SeO3)F", "space_group": "P2_1/c", "property": "orbital make-up of the electronic states", "method": {"name": "r²SCAN, with Löwdin's projections of the states", "program": "our DFT code", "known_error": "In our tests on 61 crystals, our DFT code and VASP agreed within 0.05 eV on a centre and 1 point on a share nine times in ten, but another choice of orbitals often changes a share by 10 to 60% of itself, and typically moves a centre by 0.1 eV, or by 0.3 for an early metal's d and 0.7 for a metal's p."}, "notes": ["Our DFT code projects the states on free atoms' orbitals, made orthogonal by Löwdin's method, and our own script averages over energy, so counts and shares are approximate.", "A shell's centre is the mean energy of the middle 80% of its filled states, over all its element's atoms, and its marks are the means around their 10% and 90% points. Its count includes its share of the bonds, so a formally empty shell has one too.", "What a shell has below the lowest energy that is counted, as in the 2s bands of N, O and F, is left out, so its count can be short.", "Energies are from the valence-band top, and states are counted down to −12 eV. A shell may have gaps between its marks, so its centre is a mean and needn't be a level. Weight in a distant band can pull a mark far out, and the centre too.", "The shares of the highest filled and the lowest empty state are means over any states that are degenerate with them. Those within 0.3 eV can differ, since a flatter band nearby can outweigh that state.", "The rest of the states lies in shells that aren't named, such as most elements' outer s, or in no orbital, as between the atoms. Most metals' empty p shells aren't projected on, so their neighbours' counts and shares take in part of that weight.", "The d shell of Ho is wide enough to take in part of the neighbours' states, so its weight in the filled states can be too high.", "These states are calculated without spin–orbit coupling, which would split Se 4p.", "The remaining notes are on the crystal's structure and ground state.", "Ho is calculated as trivalent, with its 4f electrons held in the core, so their moment and levels are left out. Its PAW file is pslibrary's, regenerated with an added f projector that was set by agreement with VASP.", "The gap in r²SCAN is usually too narrow, but the 4f levels that are left out, above all Pr's and Tb's, can really lie inside a wide gap, and make the real one narrower still."], "caution": "The crystal's structure or ground state is in some doubt; see the notes after the results.", "structure": {"cell": {"a": 6.551, "b": 6.869, "c": 7.139, "beta": 98.76}, "sites": [["Ho", "4e", 0.1386, 0.141, 0.3241], ["Se", "4e", 0.353, 0.6183, 0.2898], ["O", "4e", 0.1755, 0.0322, 0.649], ["O", "4e", 0.178, 0.6943, 0.7803], ["O", "4e", 0.4854, 0.1849, 0.3606], ["F", "4e", 0.1649, 0.1169, 0.0247]], "relaxed_in": "r²SCAN", "starting_structure": "a calculated one from the Materials Project"}, "values": {"filled_shells": {"Ho 5d": {"electrons_per_atom": 1.1, "centre_eV": -3.62, "lower_mark_eV": -6.2, "upper_mark_eV": -1.3}, "Se 4p": {"electrons_per_atom": 2.1, "centre_eV": -4.69, "lower_mark_eV": -6.0, "upper_mark_eV": -1.0}, "O 2p": {"electrons_per_atom": 4.9, "centre_eV": -2.58, "lower_mark_eV": -5.8, "upper_mark_eV": -0.7}, "F 2p": {"electrons_per_atom": 5.6, "centre_eV": -3.44, "lower_mark_eV": -4.6, "upper_mark_eV": -2.1}}, "shares_within_0.3_eV_of_the_valence_band_top_percent": {"O 2p": 67, "Se 4p": 14, "Ho 5d": 2, "F 2p": 2, "the rest": 15}, "shares_within_0.3_eV_of_the_conduction_band_bottom_percent": {"Se 4p": 52, "O 2p": 18, "Ho 5d": 13, "F 2p": 1, "the rest": 16}, "shares_of_the_highest_filled_state_percent": {"O 2p": 65, "Se 4p": 14, "Ho 5d": 3, "F 2p": 3, "the rest": 16}, "shares_of_the_lowest_empty_state_percent": {"Se 4p": 52, "O 2p": 16, "Ho 5d": 15, "F 2p": 1, "the rest": 17}}, "ground_state": {"method": "r²SCAN", "program": "our DFT code", "energy_above_hull_meV_per_atom": 0, "magnetic_order_without_4f_moments": "none"}, "notes_on_the_results": {"notes": ["The remaining notes are on the crystal's structure and ground state.", "Learned potentials relaxed some other structures of this formula and put them higher, and DFT didn't calculate them, so one may still be lower."]}, "run_times": {"this_property": ["Our DFT code, r²SCAN single point with density of states (24 atoms, 4×4×4 k-mesh, 576-point k-mesh for the density of states): 41 s on 16 vCPUs (AMD EPYC)."]}}